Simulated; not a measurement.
{"formula": "KPbVCl6", "space_group": "P312", "property": "Bader charges", "method": {"name": "r²SCAN+U+rVV10 (U = 1 eV on V), with Bader's analysis of the density", "program": "our DFT code", "known_error": "In our tests on over 100 crystals, our DFT code's and VASP's mean charges of an element differed by 0.01 e in the median, and by about 0.3 e at most, in perchlorates, where our DFT code's match a calculation with all the electrons."}, "notes": ["A Bader charge is not an oxidation state: in a salt it's usually smaller, and in an alloy it also counts how the atoms share the space.", "Our own script averages the atoms' charges, and gives any maximum of the density on a bond between two like atoms of a non-metal or metalloid to those atoms.", "The values leave out spin–orbit coupling.", "The remaining notes are on the crystal's structure and ground state.", "In our tests on five chlorides and bromides, the gap in r²SCAN with a U was up to 1.5 eV too narrow.", "r²SCAN+U+rVV10 can choose the wrong magnetic order, or give one to a crystal that really has none."], "caution": "The crystal's structure or ground state is in some doubt; see the notes after the results.", "values": {"mean_charges_e": {"K": 0.87, "Pb": 1.35, "V": 1.8, "Cl": -0.67}, "mean_basin_volumes_Å3": {"K": 21.7, "Pb": 24.6, "V": 9.4, "Cl": 33.1}}, "structure": {"cell": {"a": 6.967, "c": 6.271}, "sites": [["K", "1a", 0, 0, 0], ["Pb", "1d", "1/3", "2/3", 0.5], ["V", "1f", "2/3", "1/3", 0.5], ["Cl", "6l", 0.3893, 0.0507, 0.7235]], "relaxed_in": "r²SCAN+U+rVV10 (U = 1 eV on V)", "starting_structure": "a calculated one from the Alexandria database"}, "ground_state": {"method": "r²SCAN+U+rVV10", "program": "our DFT code", "energy_above_hull_meV_per_atom": 48, "magnetic_order": "ferromagnetic", "kind_of_order_is_decided_in_this_method": false}, "notes_on_the_results": {"notes": ["The basins leave out 3% of the cell, where the density is under 0.001 electrons per bohr³.", "The remaining notes are on the crystal's structure and ground state.", "The magnetic order is undecided, since the lowest states are too close to rank with confidence.", "The gap depends on the order: in r²SCAN+U+rVV10 and on the same k-points, another state, with opposed spins and no net moment, has a gap that is 0.07 eV wider."]}, "run_times": {"this_property": ["Our DFT code, r²SCAN+U+rVV10 single point with Bader charges (9 atoms, 150 k-points, spin-polarised): 1.7 min on 4 vCPUs (Intel Xeon)."]}}